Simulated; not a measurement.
{"formula": "Cs2Mg5Pb3", "space_group": "I4/mmm", "property": "relaxed structure and formation energy", "method": {"name": "r²SCAN", "program": "our DFT code", "known_error": "On alloys and other crystals with few anions or none in our tests, it missed measured formation enthalpies by 0.05 eV per atom and volumes by 1.5% on average. Its competing phases and elements may have used any of our builds. Put on one zero, their energies agreed within 0.13 meV per atom in nine of ten, but about one magnetic run in fifty ended in another state."}, "notes": ["A learned potential took the relaxation's first steps, and DFT finished it. No distortion of lower symmetry was looked for, except any that an order of spins or orbitals brings, so the crystal may be unstable against one.", "The hull is built from a list of measured and predicted phases of these elements, in the same method. Most of those were relaxed by a learned potential and then loosely by DFT, which in a few left the potential's cell as it was.", "Without spin–orbit coupling, which lowers free atoms of Tl, Pb, Bi and Po, the cohesive energy is too high.", "The states at the Fermi level are averaged over about 0.1 eV.", "A label such as Mg1 counts that element's sites, in the structure's order.", "The formation energy is relative to bcc Cs, hcp Mg and fcc Pb.", "Our list of phases has no other structure of this formula, so none was compared."], "values": {"formation_energy_eV_per_atom": -0.24, "energy_above_hull_meV_per_atom": 0, "cohesive_energy_eV_per_atom": 2.08, "band_gap_eV": 0.0, "states_at_fermi_level_per_eV_per_atom": 0.37, "unenhanced_sommerfeld_coefficient_mJ_per_K2_per_mol_of_atoms": 0.88, "density_g_per_cm3": 5.12, "volume_Å3_per_atom": 32.71, "magnetic_order": "none", "formation_energy_with_spin_orbit_eV_per_atom": -0.261, "band_gap_with_spin_orbit_eV": 0.0, "states_at_fermi_level_with_spin_orbit_per_eV_per_atom": 0.25, "dimensions_of_bonding": 3, "is_polar": false, "nearest_neighbours_Å": {"Mg–Pb": 2.96, "Mg–Mg": 3.14, "Cs–Pb": 3.97}, "neighbours": {"Cs": "5 Pb (4 at 3.97 and 1 at 4.26 Å), 4 Mg at 4.02 Å and 4 Cs at 4.48 Å [1 more Pb at 4.91 Å]", "Mg1": "8 Mg at 3.14 Å and 6 Pb (2 at 3.28 and 4 at 3.62 Å)", "Mg2": "4 Pb (2 at 2.96 and 2 at 3.14 Å), 7 Mg (2 at 3.14 and 5 at 3.62 Å) and 2 Cs at 4.02 Å", "Pb1": "12 Mg (8 at 3.14 and 4 at 3.62 Å) [distorted cuboctahedron]", "Pb2": "5 Mg (4 at 2.96 and 1 at 3.28 Å) and 5 Cs (4 at 3.97 and 1 at 4.26 Å)"}, "lowest_mixture_of_other_formulas": [{"formula": "CsMg2Pb", "space_group": "Cmcm", "share_of_atoms": 0.6, "formation_energy_eV_per_atom": -0.212, "structure_is_by_analogy": true}, {"formula": "Mg2Pb", "space_group": "Fm-3m", "share_of_atoms": 0.3, "formation_energy_eV_per_atom": -0.173, "structure_is_from": "the Materials Project"}, {"formula": "CsPb", "space_group": "I4_1/acd", "share_of_atoms": 0.1, "formation_energy_eV_per_atom": -0.406, "structure_is_by_analogy": true}], "energy_above_that_mixture_meV_per_atom": -21}, "structure": {"cell": {"a": 5.126, "c": 24.892}, "sites": [["Cs", "4e", 0, 0, 0.3029], ["Mg", "2a", 0, 0, 0], ["Mg", "8g", 0, 0.5, 0.0727], ["Pb", "2b", 0, 0, 0.5], ["Pb", "4e", 0, 0, 0.1318]], "relaxed_in": "r²SCAN", "before_relaxation": {"source": "a calculated one, made by putting other elements into a structure from the Materials Project or the Crystallography Open Database and relaxing it with the learned potential PET-OMat", "space_group": "I4/mmm", "cell": {"a": 5.317, "c": 24.281}, "sites": [["Cs", "4e", 0, 0, 0.3081], ["Mg", "2a", 0, 0, 0], ["Mg", "8g", 0, 0.5, 0.0695], ["Pb", "2b", 0, 0, 0.5], ["Pb", "4e", 0, 0, 0.1291]]}}, "notes_on_the_results": {"notes": ["The values with spin–orbit coupling rest on a further run, with no atom moved. All the others leave it out. In our tests on six compounds, our DFT code and VASP differed by 0.01 eV per atom on average in the coupling's effect on the formation energy. The coupling's change in the states at the Fermi level is only rough, above all near a band's edge, since its tetrahedra aren't corrected for the bands' curvature.", "The relaxed crystal is itself among the listed phases, one from OQMD.", "No moments survive from a start with parallel spins."]}, "run_times": {"relaxation_and_ground_state": ["Our DFT code, r²SCAN single point, 4 runs (10 atoms): from 9 s (100 k-points, light settings) to 20 s (288 k-points) on 4 vCPUs (Intel Xeon), summing to 62 s.", "Our DFT code, r²SCAN relaxation (10 atoms, 147 k-points, 6 steps): 12 s on 16 vCPUs (Intel Xeon).", "Our DFT code, r²SCAN single point with band energies (10 atoms, 128 k-points, bands at 92 k-points): 5 s on 16 vCPUs (AMD EPYC).", "Our DFT code, r²SCAN single point with density of states (10 atoms, 64 k-points, 512-point k-mesh for the density of states): 22 s on 4 vCPUs (Intel Xeon).", "Our DFT code, r²SCAN+SOC single point with density of states (10 atoms, 64 k-points, 512-point k-mesh for the density of states): 19 s on 16 vCPUs (Intel Xeon).", "Together these used 15 vCPU-minutes."]}}